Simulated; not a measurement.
{"molecule": "TiOI2", "what": "How diiodooxotitanium ionises, takes up an electron and breaks into ions, in the gas", "formula": "I2OTi", "about": "Each species is calculated as one molecule in vacuum, in its lowest form found. Molecules are chosen to fill series, and some have never been made.", "series": ["The ions of MOI2, in the gas", "The ions of Ti(O)X2, in the gas", "The ions of TiOIₙ, in the gas", "Ions by the loss of O from MOI2, in the gas", "Ions by the loss of O from Ti(O)X2, in the gas", "Ions by the loss of O from TiOIₙ, in the gas", "Ions by the loss of I from MOI2, in the gas", "Ions by the loss of X from Ti(O)X2, in the gas"], "method": {"program": "PySCF 2.15.1, with density fitting. Our own code converges most of its orbitals, by direct minimisation, moves the atoms, and does some of its sums in a faster order.", "structures": "Relaxed in ωB97X-D3(BJ) and def2-TZVP (def2-SVP on C and H past 12 atoms), with core potentials beyond Kr, and with diffuse s and p functions for an anion. Differences of its forces gave the harmonic vibrations. Hirshfeld's charges and spins rest on spherical, spin-restricted Hartree–Fock atoms in their ground configurations, with fractional fillings.", "search": "A neutral's shapes, conformers and spins were searched with the learned potential OrbMol-v2, and then with DFT. Each ion was relaxed in its likely spins, first in def2-SVP, from the neutral's structure, from forms that the potential proposed and, with up to 8 atoms, from stretched and bent ones. It's the lowest form that any start reached, even if its bonds changed. Other isomers weren't searched for, and may lie lower.", "energies": "Differences of single points on those structures, with all electrons and scalar relativity (X2C), in x2c-TZVPPall with diffuse s, p and d functions (on H, x2c-TZVPall with a diffuse s). Each electronic state is the lowest found in ωB97X-D3(BJ), and the other methods start from it. Open shells are unrestricted, and so is a singlet where that was found to lower it. The main method is ωB97M-V, whose VV10 term is added after convergence, and B2GP-PLYP is a double hybrid. Each species has the spin that is lowest in ωB97M-V, unless all three other functionals put another lower. PBE0, and r²SCAN more so, tend to spread a hole or an extra electron too widely, which makes such ions too stable. An anion counts only if it holds its electron, in ωB97M-V and at its own structure, since the energy of one that doesn't depends on the basis.", "CCSD(T)": "On BHandHLYP's determinant of the same state, in x2c-QZVPPall with diffuse s to f functions (on H, x2c-TZVPPall with diffuse s and p). The empty orbitals are cut to the natural ones with fillings over about 10⁻⁴, and MP2 adds the rest. The valence is correlated, with the outer core of groups 1 to 12 and the filled d shell of groups 13 and 14. It isn't extrapolated to a complete basis.", "shared_terms": "Every method's value includes the same spin–orbit shift, from two-component X2C with Boettger's screening, in a split-valence basis, with 30% exact and 70% non-collinear Slater exchange, whose spin part is scaled where a transition metal's spin would otherwise change. In tests that scaling itself lowered a state by up to 0.14 eV (2% of an ionisation energy), and which states had it isn't recorded. The shift can also miss much of a degenerate level's lowering, which matters most in small radicals of heavy metals. Adiabatic values and thresholds are for 0 K, with the same unscaled zero-point energies. Vertical ones have none. An affinity is positive where the anion lies below the neutral.", "neutrals_whose_search_was_refined_in_PBE0-D3(BJ)_in_dft": ["TiI2"]}, "checks_against_measurements": ["On 24 measured vertical ionisation energies of transition metals' compounds (d⁰ and d¹⁰ halides and oxides, metallocenes and two carbonyls), ωB97M-V is off by a mean of 0.22 eV (2.3%), which passes the limit of 5% that was set beforehand, as do its trends. It had no case like this one, so this counts as unchecked.", "On 23 measured adiabatic ionisation energies of transition metals' compounds (small oxides, carbonyls, Cp compounds and three monofluorides), ωB97M-V is off by a mean of 0.22 eV (2.9%), which passes the limit of 5% that was set beforehand, as do its trends. It had no case like this one, so this counts as unchecked.", "On 36 measured adiabatic electron affinities of transition metals' compounds (mostly oxides and carbonyls, with only two halides), ωB97M-V is off by a mean of 0.20 eV (9.8%), which passes the limit of 12% that was set beforehand, as do its trends. It had no case like this one, so this counts as unchecked.", "On 14 measured vertical detachment energies (two thirds of them of metal halides' closed-shell anions), ωB97M-V is off by a mean of 0.13 eV (2.7%), but that is too few to judge. It gave no value for 1 more. Its mean signed error is -2.0%, and its largest is 0.22 eV. Its differences between related molecules are 17% off, and 5 of the 5 that are clearly not zero have the right sign. The other methods' mean errors are PBE0-D3(BJ) 11.1% on 14, r²SCAN-D4 15.0% on 14, B2GP-PLYP-D3(BJ) 5.4% on 14, CCSD(T) 1.2% on 14.", "On 16 measured thresholds of dissociative ionisation (of halomethanes, three hydrides and three carbonyls), ωB97M-V is off by a mean of 0.25 eV (2.1%), which passes the limit of 3% that was set beforehand, as do its trends. It had no case like this one, so this counts as unchecked.", "Vertical affinities and the other thresholds have no check of their own."], "check_of_the_search": "120 of these molecules, of up to 25 atoms, were drawn at random and calculated again from other starts, with twice the search. Of 63 main-group ones, 59 kept their ionisation energies and adiabatic affinity within 0.05 eV (about 0.5% of an ionisation energy), and in 1 a value changed by over 0.2 eV or only one search found the ion. Of 57 with a transition metal, 54 kept their ionisation energies and adiabatic affinity within 0.05 eV (about 0.5% of an ionisation energy), and in none a value changed by over 0.2 eV or only one search found the ion.", "check_in_a_second_code": "Psi4 1.11 repeated ωB97M-V's single points for 56 small molecules drawn at random, from its own first guess and with no search for the electronic state. Of 99 adiabatic ionisation energies and affinities, 88 agree within 0.02 eV (about 0.2% of an ionisation energy, or 1% of an affinity), and 9 differ by over 0.1 eV. In 8 of those Psi4's total energies are the higher, as they would be if it stopped in a higher state. The median difference is 0.3 meV. ", "doubts": ["ωB97X-D3(BJ)'s bonds from iodine to heavy atoms are often 1 to 2% shorter than PBE0-D3(BJ)'s, and probably too short and stiff. We estimate that this lowers every method's vertical affinity and detachment energy by about 0.05 eV for each iodine, and by up to 0.3 eV (10 to 17%) in SnI4.", "Some of these results are doubtful; see the notes after them."], "ionisation": {"vertical_ionisation_energy": {"eV": {"ωB97M-V": 9.91, "PBE0-D3(BJ)": 9.58, "r²SCAN-D4": 9.44, "B2GP-PLYP-D3(BJ)": 9.73, "CCSD(T)": 9.83}, "agreement": "They agree on its sign, and span 0.47 eV (5% of ωB97M-V's).", "of_which_eV": {"spin–orbit": -0.16}}, "adiabatic_ionisation_energy": {"the_ion_is": "rearranged", "eV": {"ωB97M-V": 9.36, "PBE0-D3(BJ)": 9.23, "r²SCAN-D4": 9.23, "B2GP-PLYP-D3(BJ)": 9.26, "CCSD(T)": 9.41}, "agreement": "They agree on its sign, and span 0.18 eV (2% of ωB97M-V's).", "of_which_eV": {"zero-point": 0.01, "spin–orbit": -0.07}}, "the_ion's_relaxation_from_the_neutral's_structure_in_ωB97M-V_eV": -0.64, "the_orbital_that_is_emptied_in_ωB97M-V": {"percent_on": {"I 5p": 95}, "rms_radius_Å": 2.3, "without_that_electron_it_is_a": "doublet"}, "notes": ["TiOI2⁺ has 1 new I–I contact at a bonding distance (3.18 Å).", "A spectrum is unlikely to show the adiabatic value, since that form is so unlike the neutral, and a barrier may lie between them."]}, "attachment": {"vertical_electron_affinity": {"eV": {"ωB97M-V": 2.69, "PBE0-D3(BJ)": 2.54, "r²SCAN-D4": 2.38, "B2GP-PLYP-D3(BJ)": 2.21, "CCSD(T)": 2.35}, "agreement": "They agree on its sign, and span 0.48 eV (18% of ωB97M-V's).", "of_which_eV": {"spin–orbit": -0.02}}, "adiabatic_electron_affinity": {"eV": {"ωB97M-V": 3.03, "PBE0-D3(BJ)": 2.84, "r²SCAN-D4": 2.71, "B2GP-PLYP-D3(BJ)": 2.56, "CCSD(T)": 2.71}, "agreement": "They agree on its sign, and span 0.47 eV (16% of ωB97M-V's).", "of_which_eV": {"zero-point": 0.01, "spin–orbit": -0.02}}, "anion's_vertical_detachment_energy": {"eV": {"ωB97M-V": 3.22, "PBE0-D3(BJ)": 3.01, "r²SCAN-D4": 2.79, "B2GP-PLYP-D3(BJ)": 2.61, "CCSD(T)": 2.77}, "agreement": "They agree on its sign, and span 0.61 eV (19% of ωB97M-V's).", "of_which_eV": {"spin–orbit": -0.03}}, "the_ion's_relaxation_from_the_neutral's_structure_in_ωB97M-V_eV": -0.32, "the_extra_electron's_orbital_in_the_relaxed_anion_in_ωB97M-V": {"percent_on": {"Ti 3d": 82, "Ti 4s": 10}, "rms_radius_Å": 1.3, "without_that_electron_it_is_a": "singlet"}}, "breaking": {"a_threshold_is": "The least energy that an electron has to bring, for two parts at rest in their lowest forms. An ion can appear later than that, since no barrier or rate of breaking is calculated, and attachment happens only at the molecule's resonances, which aren't calculated either. A negative threshold means that the step gives out energy. To break a bond into neutrals or an ion pair, an electron usually has to excite the molecule first, which can take several eV more than the energy given. Only the breaks that are listed were calculated, and another, such as one within a ligand or the loss of H2 or HX, may need less.", "breaks": [{"parts": [{"species": "TiI2", "name": "titanium diiodide", "spins": {"TiI2": "triplet", "TiI2⁺": "doublet", "TiI2⁻": "quartet"}, "in_ωB97M-V_eV": {"adiabatic ionisation energy": 8.05, "adiabatic electron affinity": 1.67}}, {"species": "O", "name": "oxygen atom", "spins": {"O": "triplet", "O⁺": "quartet", "O⁻": "doublet"}, "in_ωB97M-V_eV": {"adiabatic ionisation energy": 13.79, "adiabatic electron affinity": 1.47}}], "thresholds": [{"bond dissociation energy at 0 K": "TiOI2 → TiI2 + O", "eV": {"ωB97M-V": 6.15, "PBE0-D3(BJ)": 6.23, "r²SCAN-D4": 6.79, "B2GP-PLYP-D3(BJ)": 6.86, "CCSD(T)": 6.79}, "agreement": "They agree on its sign, and span 0.71 eV (12% of ωB97M-V's).", "of_which_eV": {"zero-point": -0.09, "spin–orbit": 0.01}}, {"dissociative ionisation": "e⁻ + TiOI2 → TiI2⁺ + O + 2 e⁻", "eV": {"ωB97M-V": 14.19, "PBE0-D3(BJ)": 14.06, "r²SCAN-D4": 14.42, "B2GP-PLYP-D3(BJ)": 14.59, "CCSD(T)": 14.58}, "agreement": "They agree on its sign, and span 0.53 eV (4% of ωB97M-V's).", "of_which_eV": {"zero-point": -0.08, "spin–orbit": -0.03}, "dissociation_energy_of_TiOI2⁺_into_these_in_ωB97M-V_eV": 4.83}, {"dissociative ionisation": "e⁻ + TiOI2 → TiI2 + O⁺ + 2 e⁻", "eV": {"ωB97M-V": 19.93, "PBE0-D3(BJ)": 20.06, "r²SCAN-D4": 20.48, "B2GP-PLYP-D3(BJ)": 20.51, "CCSD(T)": 20.29}, "agreement": "They agree on its sign, and span 0.58 eV (3% of ωB97M-V's).", "of_which_eV": {"zero-point": -0.09, "spin–orbit": 0.01}, "dissociation_energy_of_TiOI2⁺_into_these_in_ωB97M-V_eV": 10.57}, {"dissociative attachment": "e⁻ + TiOI2 → TiI2⁻ + O", "eV": {"ωB97M-V": 4.47, "PBE0-D3(BJ)": 4.52, "r²SCAN-D4": 5.02, "B2GP-PLYP-D3(BJ)": 5.29, "CCSD(T)": 5.26}, "agreement": "They agree on its sign, and span 0.82 eV (18% of ωB97M-V's).", "of_which_eV": {"zero-point": -0.1, "spin–orbit": 0.02}, "dissociation_energy_of_TiOI2⁻_into_these_in_ωB97M-V_eV": 7.5}, {"dissociative attachment": "e⁻ + TiOI2 → TiI2 + O⁻", "eV": {"ωB97M-V": 4.68, "PBE0-D3(BJ)": 4.86, "r²SCAN-D4": 5.3, "B2GP-PLYP-D3(BJ)": 5.48, "CCSD(T)": 5.4}, "agreement": "They agree on its sign, and span 0.80 eV (17% of ωB97M-V's).", "of_which_eV": {"zero-point": -0.09, "spin–orbit": 0.01}, "dissociation_energy_of_TiOI2⁻_into_these_in_ωB97M-V_eV": 7.7}, {"ion pair": "e⁻ + TiOI2 → TiI2⁺ + O⁻ + e⁻", "eV": {"ωB97M-V": 12.72, "PBE0-D3(BJ)": 12.69, "r²SCAN-D4": 12.93, "B2GP-PLYP-D3(BJ)": 13.22, "CCSD(T)": 13.19}, "agreement": "They agree on its sign, and span 0.53 eV (4% of ωB97M-V's).", "of_which_eV": {"zero-point": -0.08, "spin–orbit": -0.03}}]}, {"parts": [{"species": "TiOI", "name": "iodooxotitanium", "spins": {"TiOI": "doublet", "TiOI⁺": "singlet", "TiOI⁻": "triplet"}, "in_ωB97M-V_eV": {"adiabatic ionisation energy": 8.13, "adiabatic electron affinity": 1.53}}, {"species": "I", "name": "iodine atom", "spins": {"I": "doublet", "I⁺": "triplet", "I⁻": "singlet"}, "in_ωB97M-V_eV": {"adiabatic ionisation energy": 10.32, "adiabatic electron affinity": 2.92}}], "thresholds": [{"bond dissociation energy at 0 K": "TiOI2 → TiOI + I", "eV": {"ωB97M-V": 2.71, "PBE0-D3(BJ)": 2.99, "r²SCAN-D4": 3.24, "B2GP-PLYP-D3(BJ)": 3.31, "CCSD(T)": 3.17}, "agreement": "They agree on its sign, and span 0.60 eV (22% of ωB97M-V's).", "of_which_eV": {"zero-point": -0.04, "spin–orbit": -0.28}}, {"dissociative ionisation": "e⁻ + TiOI2 → TiOI⁺ + I + 2 e⁻", "eV": {"ωB97M-V": 10.85, "PBE0-D3(BJ)": 10.94, "r²SCAN-D4": 10.92, "B2GP-PLYP-D3(BJ)": 10.93, "CCSD(T)": 10.9}, "agreement": "They agree on its sign, and span 0.09 eV (1% of ωB97M-V's).", "of_which_eV": {"zero-point": -0.02, "spin–orbit": -0.3}, "dissociation_energy_of_TiOI2⁺_into_these_in_ωB97M-V_eV": 1.48}, {"dissociative ionisation": "e⁻ + TiOI2 → TiOI + I⁺ + 2 e⁻", "eV": {"ωB97M-V": 13.04, "PBE0-D3(BJ)": 13.35, "r²SCAN-D4": 13.62, "B2GP-PLYP-D3(BJ)": 13.57, "CCSD(T)": 13.42}, "agreement": "They agree on its sign, and span 0.58 eV (4% of ωB97M-V's).", "of_which_eV": {"zero-point": -0.04, "spin–orbit": -0.49}, "dissociation_energy_of_TiOI2⁺_into_these_in_ωB97M-V_eV": 3.67}, {"dissociative attachment": "e⁻ + TiOI2 → TiOI⁻ + I", "eV": {"ωB97M-V": 1.19, "PBE0-D3(BJ)": 1.35, "r²SCAN-D4": 1.51, "B2GP-PLYP-D3(BJ)": 1.78, "CCSD(T)": 1.54}, "agreement": "They agree on its sign, and span 0.59 eV (50% of ωB97M-V's).", "of_which_eV": {"zero-point": -0.05, "spin–orbit": -0.27}, "dissociation_energy_of_TiOI2⁻_into_these_in_ωB97M-V_eV": 4.21}, {"dissociative attachment": "e⁻ + TiOI2 → TiOI + I⁻", "eV": {"ωB97M-V": -0.21, "PBE0-D3(BJ)": 0.02, "r²SCAN-D4": 0.23, "B2GP-PLYP-D3(BJ)": 0.39, "CCSD(T)": 0.23}, "agreement": "They disagree on its sign, and span 0.60 eV (286% of ωB97M-V's).", "of_which_eV": {"zero-point": -0.04, "spin–orbit": 0.03}, "dissociation_energy_of_TiOI2⁻_into_these_in_ωB97M-V_eV": 2.81}, {"ion pair": "e⁻ + TiOI2 → TiOI⁺ + I⁻ + e⁻", "eV": {"ωB97M-V": 7.92, "PBE0-D3(BJ)": 7.97, "r²SCAN-D4": 7.92, "B2GP-PLYP-D3(BJ)": 8.02, "CCSD(T)": 7.96}, "agreement": "They agree on its sign, and span 0.10 eV (1% of ωB97M-V's).", "of_which_eV": {"zero-point": -0.02, "spin–orbit": 0.0}}]}], "notes": ["In ωB97M-V the lowest dissociative ionisation here is e⁻ + TiOI2 → TiOI⁺ + I + 2 e⁻, at 10.85 eV. It's the lowest in the other methods too.", "In ωB97M-V the lowest dissociative attachment here is e⁻ + TiOI2 → TiOI + I⁻, at -0.21 eV. It's the lowest in the other methods too."]}, "structures": [{"species": "TiOI2", "spin": "singlet", "starts_relaxed": {"by the learned potential": 16, "by DFT": 5}, "in_ωB97X-D3(BJ)": {"parts": [{"part": "Ti", "count": 1, "Hirshfeld_charge_e": 0.58}, {"part": "O", "count": 1, "distances_Å": {"Ti–O": 1.572}, "Hirshfeld_charge_e": -0.33}, {"part": "I", "count": 2, "distances_Å": {"Ti–I": 2.554}, "Hirshfeld_charge_e": -0.12}], "angles_degrees": {"I–Ti–I": [129], "I–Ti–O": [116]}, "zero_point_energy_eV": 0.127, "harmonic_wavenumbers_cm⁻¹": "44 61 175 225 402 1139", "atoms_Å": "Ti 0.000 0.000 0.000; O 0.349 -1.531 0.076; I -2.353 0.559 -0.821; I 1.883 1.601 0.646"}}, {"species": "TiOI2⁺", "spin": "doublet", "⟨S²⟩_in_ωB97M-V": 0.76, "starts_relaxed": {"by the learned potential": 20, "by DFT": 8}, "in_ωB97X-D3(BJ)": {"parts": [{"part": "Ti", "count": 1, "Hirshfeld_charge_e": 0.8, "Hirshfeld_spin": 0.03}, {"part": "O", "count": 1, "distances_Å": {"Ti–O": 1.552}, "Hirshfeld_charge_e": -0.26, "Hirshfeld_spin": 0.0}, {"part": "I", "count": 2, "distances_Å": {"Ti–I": 2.588}, "Hirshfeld_charge_e": 0.23, "Hirshfeld_spin": 0.49}], "angles_degrees": {"I–Ti–I": [76], "I–Ti–O": [112]}, "zero_point_energy_eV": 0.133, "harmonic_wavenumbers_cm⁻¹": "102 132 155 260 313 1178", "atoms_Å": "Ti 0.000 0.000 0.000; O -1.303 -0.805 -0.251; I 1.165 -0.700 2.202; I 2.099 -1.301 -0.776"}}, {"species": "TiOI2⁻", "spin": "doublet", "⟨S²⟩_in_ωB97M-V": 0.75, "starts_relaxed": {"by the learned potential": 20, "by DFT": 8}, "in_ωB97X-D3(BJ)": {"parts": [{"part": "Ti", "count": 1, "Hirshfeld_charge_e": 0.24, "Hirshfeld_spin": 1.0}, {"part": "O", "count": 1, "distances_Å": {"Ti–O": 1.625}, "Hirshfeld_charge_e": -0.5, "Hirshfeld_spin": -0.04}, {"part": "I", "count": 2, "distances_Å": {"Ti–I": 2.693}, "Hirshfeld_charge_e": -0.37, "Hirshfeld_spin": 0.02}], "angles_degrees": {"I–Ti–I": [122], "I–Ti–O": [119]}, "zero_point_energy_eV": 0.113, "harmonic_wavenumbers_cm⁻¹": "49 102 146 177 313 1033", "atoms_Å": "Ti 0.000 0.000 0.000; O 0.233 -1.552 0.419; I -2.365 0.720 -1.067; I 1.992 1.770 0.389"}}], "notes_on_the_results": {"doubts": ["ωB97M-V is 0.79 eV from CCSD(T) for e⁻ + TiOI2 → TiI2⁻ + O (and over 0.35 eV for the anion's vertical detachment energy and 9 more thresholds), so the main value is unsure.", "CCSD(T) is unsure, since its triples move it by 1.24 eV for e⁻ + TiOI2 → TiI2 + O⁺ + 2 e⁻ (and over 0.6 eV for 4 more thresholds).", "The spin–orbit shift, which is only rough for a transition metal's ions, is 0.49 eV for e⁻ + TiOI2 → TiOI + I⁺ + 2 e⁻ (and over 0.3 eV for 1 more threshold).", "The doublet of TiI2⁻ lies too close to its quartet to be sure of its spin."]}, "run_times": ["search over shapes, conformers and spins, with the learned potential OrbMol-v2, 2 runs (3 to 4 atoms): 10 to 17 s each on 4 vCPUs (AMD EPYC, Intel Xeon).", "ωB97X-D3(BJ) relaxations of a neutral species, with its vibrations, and its single points in four functionals and with spin–orbit coupling, and its ions at that structure, its Hartree–Fock orbitals and its dipole in small fields, in PySCF (4 atoms): 616 s on 8 vCPUs (AMD EPYC).", "CCSD(T) in a quadruple-zeta basis, in PySCF, 12 runs (3 to 4 atoms): 40 to 1,259 s each on 8 vCPUs (AMD EPYC, Intel Xeon).", "search over the ions' shapes, conformers and spins, with the learned potential OrbMol-v2, 3 runs (3 to 4 atoms): 17 to 23 s each on 4 vCPUs (AMD EPYC).", "ωB97X-D3(BJ) relaxations of a cation, with its vibrations, and its single points in four functionals and with spin–orbit coupling, in PySCF (4 atoms): 548 s on 8 vCPUs (Intel Xeon).", "ωB97X-D3(BJ) relaxations of an anion, with its vibrations, and its single points in four functionals and with spin–orbit coupling, in PySCF (4 atoms): 847 s on 8 vCPUs (AMD EPYC).", "ωB97X-D3(BJ) relaxations of a neutral species, with its vibrations, and its single points in four functionals and with spin–orbit coupling, and its ions at that structure, its Hartree–Fock orbitals and its dipole in small fields, in PySCF, 4 runs (1 to 3 atoms): 36 to 973 s each on 4 vCPUs (AMD EPYC).", "ωB97X-D3(BJ) relaxations of a cation, with its vibrations, and its single points in four functionals and with spin–orbit coupling, in PySCF, 4 runs (1 to 3 atoms): 7 to 434 s each on 4 vCPUs (AMD EPYC, Intel Xeon).", "ωB97X-D3(BJ) relaxations of an anion, with its vibrations, and its single points in four functionals and with spin–orbit coupling, in PySCF, 4 runs (1 to 3 atoms): 10 to 698 s each on 4 vCPUs (AMD EPYC, Intel Xeon).", "CCSD(T) in a quadruple-zeta basis, in PySCF, 6 runs (1 atoms): 5 to 45 s each on 4 vCPUs (AMD EPYC)."]}